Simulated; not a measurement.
{"formula": "Y2BeO4", "space_group": "Pnma", "property": "Bader charges", "method": {"name": "r²SCAN, with Bader's analysis of the density", "program": "our DFT code", "known_error": "In our tests on over 100 crystals, our DFT code's and VASP's mean charges of an element differed by 0.01 e in the median, and by about 0.3 e at most, in perchlorates, where our DFT code's match a calculation with all the electrons."}, "notes": ["Sites are numbered by element in the order of the structure's list, and are given only where an element's atoms differ by 0.05 e or more.", "A Bader charge is not an oxidation state: in a salt it's usually smaller, and in an alloy it also counts how the atoms share the space.", "Our own script averages the atoms' charges, and gives any maximum of the density on a bond between two like atoms of a non-metal or metalloid to those atoms.", "The remaining notes are on the crystal's structure and ground state.", "The gap in r²SCAN is typically 20 to 30% too narrow, by our tests."], "values": {"mean_charges_e": {"Y": 2.24, "Be": 1.74, "O": -1.56}, "charges_of_unlike_sites_e": {"O1": -1.45, "O2": -1.6, "O3": -1.6, "O4": -1.58}, "mean_basin_volumes_Å3": {"Y": 12.5, "Be": 1.6, "O": 16.1}}, "structure": {"cell": {"a": 10.402, "b": 3.535, "c": 9.884}, "sites": [["Y", "4c", 0.0902, 0.25, 0.1769], ["Y", "4c", 0.1165, 0.25, 0.5887], ["Be", "4c", 0.1951, 0.25, 0.8741], ["O", "4c", 0.0142, 0.25, 0.3853], ["O", "4c", 0.0467, 0.25, 0.8511], ["O", "4c", 0.2502, 0.25, 0.0176], ["O", "4c", 0.279, 0.25, 0.7446]], "relaxed_in": "r²SCAN", "starting_structure": "a measured one from the Crystallography Open Database"}, "ground_state": {"method": "r²SCAN", "program": "our DFT code", "energy_above_hull_meV_per_atom": 29, "magnetic_order": "none"}, "run_times": {"this_property": ["Our DFT code, r²SCAN single point with Bader charges (28 atoms, 108 k-points): 11 s on 16 vCPUs (AMD EPYC)."]}}